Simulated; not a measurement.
{"formula": "Rb2Li2ThS4", "space_group": "C2/m", "property": "relaxed structure and formation energy", "method": {"name": "r²SCAN+rVV10", "program": "our DFT code"}, "notes": ["A learned potential took the relaxation's first steps, and DFT finished it. No distortion of lower symmetry was looked for, except any that an order of spins or orbitals brings, so the crystal may be unstable against one.", "The values with spin–orbit coupling rest on a further run, with no atom moved. All the others leave it out. In our tests on ThN and ThTe, the coupling raised the formation energy by 0.01 eV per atom in our DFT code, but by 0.06 and 0.03 in VASP.", "The hull is built from a list of measured and predicted phases of these elements, in the same method. Most of those were relaxed by a learned potential and then loosely by DFT, which in a few left the potential's cell as it was.", "In our tests the cohesive energies of Th to Cm missed by up to 1 eV per atom.", "A label such as S1 counts that element's sites, in the structure's order.", "The formation energy is relative to bcc Rb, bcc Li, fcc Th and orthorhombic S₈.", "Our list of phases has no other structure of this formula, so none was compared.", "Thorium has no stable isotope, so this crystal is radioactive.", "The gap in r²SCAN+rVV10 is typically 20 to 30% too narrow, by our tests."], "values": {"formation_energy_eV_per_atom": -1.817, "energy_above_hull_meV_per_atom": 0, "cohesive_energy_eV_per_atom": 4.43, "band_gap_eV": 2.96, "gap_is_direct": false, "least_direct_gap_eV": 3.0, "density_g_per_cm3": 3.99, "volume_Å3_per_atom": 25.18, "magnetic_order": "none", "formation_energy_with_spin_orbit_eV_per_atom": -1.817, "band_gap_with_spin_orbit_eV": 2.96, "least_direct_gap_with_spin_orbit_eV": 3.0, "dimensions_of_bonding": 3, "is_polar": false, "nearest_neighbours_Å": {"Li–S": 2.44, "Th–S": 2.78, "Rb–S": 3.38}, "neighbours": {"Rb": "7 S (2 at 3.38, 3 at 3.48 and 2 at 3.53 Å)", "Li": "4 S (2 at 2.44, 1 at 2.46 and 1 at 2.47 Å) [LiS₄ tetrahedron, angles 104 to 117°]", "Th": "6 S (2 at 2.78 and 4 at 2.81 Å) [ThS₆ octahedron, angles 84 to 96°]", "S1": "3 Li (2 at 2.44 and 1 at 2.46 Å), 1 Th at 2.78 Å and 3 Rb (2 at 3.38 and 1 at 3.48 Å)", "S2": "1 Li at 2.47 Å, 2 Th at 2.81 Å and 4 Rb (2 at 3.48 and 2 at 3.53 Å)"}, "shortest_distances_of_other_pairs_Å": {"Li–Li": 2.86, "Li–Th": 3.49, "Rb–Li": 3.56, "Rb–Rb": 3.97}, "lowest_mixture_of_other_formulas": [{"formula": "Rb2ThS3", "space_group": "C2/m", "share_of_atoms": 0.667, "formation_energy_eV_per_atom": -1.954, "structure_is_from": "Alexandria"}, {"formula": "Li2S", "space_group": "Fm-3m", "share_of_atoms": 0.333, "formation_energy_eV_per_atom": -1.511, "structure_is_from": "the Materials Project"}], "energy_above_that_mixture_meV_per_atom": -11}, "structure": {"cell": {"a": 15.078, "b": 4.173, "c": 7.663, "beta": 109.94}, "sites": [["Rb", "4i", 0.1393, 0, 0.5639], ["Li", "4i", 0.3166, 0, 0.0122], ["Th", "2a", 0, 0, 0], ["S", "4i", 0.1953, 0, 0.1599], ["S", "4i", 0.4808, 0, 0.23]], "relaxed_in": "r²SCAN+rVV10", "before_relaxation": {"source": "a calculated one from the Alexandria database", "space_group": "C2/m", "cell": {"a": 15.232, "b": 4.218, "c": 7.788, "beta": 109.93}, "sites": [["Rb", "4i", 0.14, 0, 0.5668], ["Li", "4i", 0.3176, 0, 0.0124], ["Th", "2a", 0, 0, 0], ["S", "4i", 0.1941, 0, 0.1561], ["S", "4i", 0.4818, 0, 0.2257]]}}, "notes_on_the_results": {"notes": ["Through its 4 S, Li shares edges with 2 Li and 2 Th, and corners with 2 Li (Li–S–Li 117°) and 1 Th. Through its 6 S, Th shares edges with 4 Li and 2 Th, and corners with 2 Li. That count leaves out Rb.", "No moments survive from a start with parallel spins.", "The band gap is indirect, from the zone-boundary point k = (1, 0, −0.5) to the zone-boundary point k = (1, 0, 0). The least direct gap lies at the zone-boundary point k = (1, 0, 0). Here k is in the reciprocal axes of the conventional cell."], "on_the_method": {"known_error": "On compounds with a large volume per atom in our tests, it missed measured formation enthalpies by 0.06 eV per atom and volumes by 1.7% on average. Its competing phases and elements may have used any of our builds. Put on one zero, their energies agreed within 0.13 meV per atom in nine of ten, but about one magnetic run in fifty ended in another state."}}, "run_times": {"relaxation_and_ground_state": ["The learned potential PET-MAD, first guess at the structure, which DFT may not use (9 atoms): 11 s on 4 vCPUs (Intel Xeon).", "Our DFT code, r²SCAN+rVV10 single point, 2 runs (9 atoms): 8 s (24 k-points) and 15 s (48 k-points, spin-polarised) on 4 vCPUs (Intel Xeon).", "Our DFT code, r²SCAN+rVV10 single point (9 atoms, 200 k-points): 6 s on 16 vCPUs (AMD EPYC).", "Our DFT code, r²SCAN+rVV10 relaxation (9 atoms, 48 k-points, 5 steps): 6 s on 16 vCPUs (AMD EPYC).", "Our DFT code, r²SCAN+rVV10 single point with band energies (9 atoms, 48 k-points, bands at 89 k-points): 5 s on 16 vCPUs (AMD EPYC).", "Our DFT code, r²SCAN+rVV10 single point with band energies (9 atoms, 48 k-points, bands at 10 k-points): 13 s on 4 vCPUs (Intel Xeon).", "Our DFT code, r²SCAN+rVV10+SOC single point with band energies (9 atoms, 24 k-points, bands at 11 k-points): 10 s on 16 vCPUs (Intel Xeon).", "Together these used 10 vCPU-minutes."]}}